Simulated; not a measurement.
{"formula": "Na2Mn2(C2O4)(SO3)2·2H2O", "space_group": "C2/c", "property": "band gap and magnetic moments under pressure", "method": {"name": "r²SCAN+U+rVV10 (U = 1.7 eV on Mn), from cells of slightly less and more volume with the shape and atoms relaxed, at 0 K", "program": "dft", "known_error": "In our tests of r²SCAN on nine mostly stiff crystals without moments, the gap's dE/d ln V was on average 1.0 eV from the measured one and its dE/dP 7 meV per GPa, though a soft crystal's error per GPa can be many times that, and those tests say nothing of a magnet's slopes."}, "notes": ["The remaining notes are on the crystal's structure and ground state.", "In our tests on oxides of divalent Mn or Ni, the gap in r²SCAN with a U was mostly too narrow, by up to 1.8 eV.", "r²SCAN+U+rVV10 can choose the wrong magnetic order, or give one to a crystal that really has none."], "values": {"gap_slope_with_pressure_meV_per_GPa": -84.3, "gap_slope_with_log_volume_eV": 4.53, "least_direct_gap_slope_with_log_volume_eV": 4.54, "log_moment_slope_with_log_volume": 0.02, "hydrostatic_bulk_modulus_GPa": 53.7}, "structure": {"cell": {"a": 17.078, "b": 6.262, "c": 11.387, "beta": 114.94}, "sites": [["Na", "8f", 0.0882, 0.178, 0.0984], ["Mn", "8f", 0.1852, 0.3951, 0.8632], ["H", "8f", 0.0758, 0.2384, 0.528], ["H", "8f", 0.0943, 0.163, 0.4132], ["C", "8f", 0.0007, 0.3653, 0.8186], ["S", "8f", 0.2417, 0.1295, 0.3588], ["O", "8f", 0.0574, 0.1339, 0.4579], ["O", "8f", 0.0714, 0.3622, 0.676], ["O", "8f", 0.0732, 0.3647, 0.9131], ["O", "8f", 0.159, 0.2588, 0.3328], ["O", "8f", 0.227, 0.9482, 0.7237], ["O", "8f", 0.2309, 0.074, 0.9286]], "relaxed_in": "r²SCAN+U+rVV10 (U = 1.7 eV on Mn)", "starting_structure": "a measured one from the Crystallography Open Database"}, "ground_state": {"method": "r²SCAN+U+rVV10", "program": "dft", "energy_above_hull_meV_per_atom": 94, "band_gap_eV": 2.53, "magnetic_order": "antiferromagnetic"}, "notes_on_the_results": {"notes": ["With 2% less and more volume (steps of 0.02 in ln V), and the shape and atoms relaxed, in the same magnetic order, the pressure changes by +1.11 and −1.04 GPa, which is a bulk modulus of 53.7 GPa. Each 1% of volume changes a by 0.22%, b by 0.42% and c by 0.35%, and the angles too.", "The r²SCAN+U+rVV10 gap changes by −91 meV when squeezed and by +90 meV when stretched, so dE/d ln V is 4.53 eV and dE/dP is −84.3 meV per GPa.", "The least direct gap changes by −91 meV when squeezed and by +90 meV when stretched, so its dE/d ln V is 4.54 eV and its dE/dP is −84.4 meV per GPa.", "The integral of the spin density's size, which is 0.41 μB per atom, changes by −0.05% when squeezed and by +0.05% when stretched, so d ln m/d ln V is 0.02."]}, "run_times": {"this_property": ["r²SCAN+U+rVV10 relaxation in a fixed cell, 9 runs (96 atoms, 36 k-points, spin-polarised): from 2.6 min (4 steps) to 5.1 min (8 steps) on 16 vCPUs (AMD EPYC), summing to 34 min.", "r²SCAN+U+rVV10 single point with band energies, 3 runs (96 atoms, 36 k-points, bands at 31 k-points, spin-polarised): 1.8 to 2.2 min each on 16 vCPUs (AMD EPYC), summing to 6.0 min.", "Together these used 11 vCPU-hours."]}}